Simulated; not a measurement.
{"formula": "In2NpCl8", "space_group": "C2/m", "property": "effective masses", "method": {"name": "r²SCAN+rVV10 without spin–orbit coupling or phonons, as the bare bands' conductivity masses, averaged over each edge's carriers at 300 K", "program": "The DFT code and BoltzTraP2 26.3.1", "known_error": "We have no test on magnets or on bands as narrow as its electrons', whose masses depend strongly on the functional, and whose real carriers often hop as small polarons."}, "notes": ["A carrier's mass is the harmonic mean over directions.", "The distance to the next band is the least at one k-point, among the states within 0.1 eV of the edge.", "A density-of-states mass is that of one band with both spins which would hold as many carriers.", "The moments are held in their order, which a real crystal may have lost at 300 K. Another order, even of nearly the same energy, can halve or double a heavy mass.", "Values are capped at 50 mₑ. A heavier mass is only rough, and the interpolation's noise can make it far too light.", "In reality an actinide's 5f bands are much changed by spin–orbit coupling and by correlation, which are left out, so the figures for any edge that is made of them are only a rough guide.", "Coordinates of k are in the reciprocal axes of the conventional cell.", "The remaining notes are on the crystal's structure and ground state.", "A partly filled 5f shell has several states in r²SCAN, and a calculation can end in one that is up to 0.1 eV per atom above the lowest, with another gap and another ranking of the magnetic orders.", "The ground state's moments on neptunium are the spins alone, without the orbital moments that spin–orbit coupling brings. The real moments on neptunium, and their order, may be quite different, or they may vanish.", "r²SCAN puts the filled 5f levels of neptunium too high and the empty ones too low, so the real gap may be much wider than r²SCAN's, as it was by 1.5 to 2 eV in our tests of three dioxides.", "r²SCAN+rVV10 can choose the wrong magnetic order, or give one to a crystal that really has none."], "caution": "Some of these results are doubtful; see the notes after them.", "values": {"electron_mass_mₑ": 34, "electron_masses_by_direction_mₑ": {"at 7° from c": 18, "at 7° from the normal to the bc plane": "over 50", "along b": "over 50"}, "electron_density_of_states_mass_mₑ": 12, "effective_density_of_conduction_states_at_300_K_per_cm3": 1.1e+21, "conduction_bottom_at": "zone-boundary point k = (1, 0, 0)", "distance_to_the_next_conduction_band_of_its_spin_eV": 0.02, "distance_to_the_conduction_bottom_of_the_other_spin_eV": 0.62, "hole_mass_mₑ": 2.4, "hole_masses_by_direction_mₑ": {"along b": 1.3, "along a": 2.2, "normal to the ab plane": "over 50"}, "hole_density_of_states_mass_mₑ": 2.3, "effective_density_of_valence_states_at_300_K_per_cm3": 9e+19, "valence_top_at": "zone-boundary point k = (0, 0, 0.5)", "distance_to_the_next_valence_band_of_its_spin_eV": 0.27, "distance_to_the_valence_top_of_the_other_spin_eV": 0.85}, "structure": {"cell": {"a": 9.901, "b": 6.953, "c": 9.644, "beta": 100.24}, "sites": [["In", "4i", 0.0898, 0, 0.4079], ["Np", "2a", 0, 0, 0], ["Cl", "4i", 0.2532, 0, 1.0013], ["Cl", "4i", 0.3317, 0, 0.4548], ["Cl", "8j", 0.0369, 0.2504, 0.2169]], "relaxed_in": "r²SCAN+rVV10", "starting_structure": "a calculated one from the Alexandria database"}, "ground_state": {"method": "r²SCAN+rVV10", "program": "dft", "energy_above_hull_meV_per_atom": 155, "magnetic_order": "ferromagnetic", "kind_of_order_is_decided_in_this_method": false}, "notes_on_the_results": {"notes": ["Electrons, whose edge lies at the zone-boundary point k = (1, 0, 0): 18.3 mₑ at 7° from c, 56 at 7° from the normal to the bc plane and 64 along b, with a harmonic mean of 34.1. Their density-of-states mass, that of one band with both spins which would hold as many carriers as all their valleys do, is 12.4 mₑ. At the edge's own wavevector, the next band of its spin lies 0.07 eV higher. Among the states within 0.1 eV of the edge, that vertical distance falls to about 0.02 eV. The other spin's edge lies about 0.62 eV higher.", "Holes, whose edge lies at the zone-boundary point k = (0, 0, 0.5): 1.27 mₑ along b, 2.21 along a and over 7800 normal to the ab plane, with a harmonic mean of 2.42. Their density-of-states mass, that of one band with both spins which would hold as many carriers as all their valleys do, is 2.34 mₑ. At the edge's own wavevector, the next band of its spin lies 0.43 eV lower. Among the states within 0.1 eV of the edge, that vertical distance falls to about 0.27 eV. The other spin's edge lies about 0.85 eV lower.", "HSE06 puts the conduction bottom near k = (0.67, 0, 0.33), so the electrons' masses may differ from these.", "HSE06 puts the valence top at Γ, so the holes' masses may differ from these.", "The gap of these bands, 1.38 eV, is well under HSE06's, 2.93, so their edges may be other states than the real ones, or have other shapes.", "The remaining notes are on the crystal's structure and ground state.", "The magnetic order is undecided, since the lowest states are too close to rank with confidence.", "The gap depends on the order: in r²SCAN+rVV10 and on the same k-points, another state, with opposed spins and no net moment, has a gap that is 0.15 eV wider."]}, "run_times": {"this_property": ["r²SCAN+rVV10 single point with band energies, 6 runs (11 atoms, 128 k-points, spin-polarised): from 53 s (bands at 1 k-point) to 97 s (bands at 320 k-points) on 16 vCPUs (Intel Xeon), summing to 7.4 min.", "BoltzTraP2, band interpolation and Boltzmann transport (11 atoms, 6 bands, 303 irreducible k-points): 6 s on 4 vCPUs (Intel Xeon).", "Together these used 2.0 vCPU-hours."]}}